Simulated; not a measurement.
{"property": "capture of carriers at a defect's level", "host": "polar orthorhombic HfO₂", "formula": "HfO2", "space_group": "Pca2_1", "defect": "C on a site of O", "symbol": "C_O", "level": "(+6/+5)", "lies_on": "site 2 of O's 2 kinds (4 Hf at a mean 2.18 Å in the crystal)", "method": "Every value is calculated by DFT, and not measured, in our plane-wave PAW DFT code. Each is under its method's name: the screened hybrid HSE06; DD-r²SCAN, which is r²SCAN with a share of 1/ε∞ = 0.212 of unscreened exact exchange; the middle-range hybrid HISS; or plain r²SCAN, whose gap is too narrow. The cell has 144 sites, on r²SCAN's lattice, with one mean-value k-point and smooth cutoffs centred on 510 eV (HSE06 and HISS) and 540 eV (DD-r²SCAN and r²SCAN). Each charge's start came from a search of many sites, shapes and spins in r²SCAN and HSE06, on an earlier build. HSE06 relaxed those starts. To find two states that a downhill path joins, one charge's structure is then given the other charge and relaxed. Each method relaxed both states at those spins, and followed each along the line through the minima, with closed shells kept unpolarised. Lower electronic states were searched for at both minima's structures, and not at the other points. The points take a looser SCF tolerance than the default, which moved a test's energy by under 0.2 meV. Where the carrier leaves its orbital on the defect, the difference of the two curves is extended as a straight line. Levels have Kumagai and Oba's correction (Phys. Rev. B 89, 195205), and count from that method's own band edges. The ions beyond the cell are added, as a second vibration that a point charge displaces, to the relaxation energies, Huang–Rhys factors, light, barriers and cross-sections. Cross-sections follow Alkauskas, Yan and Van de Walle (Phys. Rev. B 90, 075202), on each method's anharmonic curves. All take HSE06's electron–phonon coupling with the bands within 26 meV of the edge, uncorrected for the cell's charge, and a point charge's Sommerfeld factor at HSE06's harmonic mean mass. That analysis is by our own code. There is no spin–orbit coupling, dispersion term, vibrational entropy or narrowing of the gap by vibrations.", "lab_check": {"result": "This kind missed most of the marks that were set before it was compared with measurements. Only its levels passed. The figures are HSE06's, mostly for Si, Ge and GaN, and no gate oxide or silicon nitride was checked.", "levels": "Passed in HSE06 and DD-r²SCAN, and missed in the other two. 55 of 57 were found, and missed by 0.13 eV on average (10% of the gap), and by up to 0.67. DD-r²SCAN's missed by 0.13, HISS's by 0.18 and r²SCAN's by 0.28. Differences within a host missed by 0.14 eV, which is 90% of their mean size, though those over 0.2 eV had the right sign in 93% of pairs. The only three in oxides (Ga₂O₃ and ZnO) were all about 0.4 eV too shallow (34 to 71% of their depth). HSE06's gaps of GaN and AlN are 8% too narrow, and the other hybrids' 5 to 16% too wide. Oxides' gaps may be further off.", "relaxation_energies": "Missed. 20 were too large by 0.17 eV on average (53% of the measured mean), as an offset and not a factor, and the other hybrids' were larger still. In GaN about 0.07 eV of that comes from how the measured ones are defined. Changes within a host were good to 28%, and those over 0.1 eV had the right sign in 96% of pairs. Ten phonon energies were 37% too low, largely as they leave out the ions beyond the cell.", "light": "Missed. All 16 energies were too low, by 0.45 eV on average (17%; DD-r²SCAN's missed by 12% and HISS's by 11%) and by up to 1.3 in ZnO, though changes over 0.2 eV within a host all had the right sign. Ten widths in GaN were within 11% on average, but their order was unreliable.", "cross_sections": "Missed badly. 30 of 44 got a value. The 16 that release under three times their relaxation energy were off by a median factor of 10, and by up to 10⁵. The other 14 were off by a median factor of about 6,000, and by up to 10¹⁰ or more, nearly all too low, as were all 7 at attractive centres.", "barriers": "Missed. The cross-sections' own had a value for only 11, which missed by 0.02 eV on average, or as much as their size. Of the 16 classical barriers on the curves, 8 were under 0.1 eV, and the rest were 0.12 to 2.3 eV. So a high barrier or a small cross-section here doesn't show that the real capture is slow."}, "known_error": "A random sample, of 69 levels of 25 defects, was repeated in HSE06 in a cell about twice as large, at one k-point. In gaps over 2 eV the levels moved by 0.3% of the gap on average, the relaxation energies by 1.5% of their mean and the barriers by 5% of theirs. In narrower gaps those were 1.3%, 7% and 27%, the last mostly in a few cases. Cross-sections typically moved under twofold, but at worst by over 10⁵ (in Ge). By the later, fuller set of those repeats, about one in nine distances between the minima, and one in seven Huang–Rhys factors, moved by 10% or more. Searching 26 crossings in all coordinates changed their barriers by about 20% of their mean, and lowered 5 by over 0.1 eV. In a small cell, VASP's HSE06 repeated 172 sums of the two relaxation energies to 0.3% of their mean in the wider gaps, and to 0.5% in the narrower. In one more it ended in another electronic state, and was 55% higher. A barrier that rests on an extended curve is rough. Searching 61 defects again, with three times the random moves, found a lower state at 7 of their 183 stable charges (4%).", "definitions": "Q is the mass-weighted distance along the straight line from the higher charge's minimum (x = 0) to the lower's (x = 1). A charge's relaxation energy is its energy at the other's structure above its own minimum. Its phonon energy is from the cell's curvature along Q about that minimum, and its Huang–Rhys factor counts the phonons in its relaxation. A barrier on the curves is the least classical energy at which the two states meet, with the carrier at its band's edge. Tunnelling or a crossing off the line can make a real activation energy far lower, and a repulsive centre's field adds to it. Marcus's is (released − λ)²/4λ, for the mean relaxation energy λ, where the two are within twofold. A capture is inverted if it releases more than the final charge's relaxation energy. Light's energies are vertical ones, between the level and that band's edge. They're given where they lie in the gap and both charges keep the carrier on the defect, and don't show that it glows. A width is at half height, for a Gaussian. It takes one vibration along the line for all those in the cell, and so is narrower than they would give wherever soft and stiff ones both take part. A cross-section is for direct capture by many phonons alone, into one final structure, and is the coefficient over √(3kT/m), with the density-of-states mass. It leaves out capture through excited or hydrogen-like states, other vibrations, Auger capture and light, so a real one can be far larger. The carrier is taken to be in its band, though many oxides trap holes by themselves. A host's atom between the sites, with an empty site beside it, has sometimes just swung aside by about 1 Å, with its bonds whole. A small v is a vacancy.", "notes_with_values_in_HSE06_unless_they_name_another_method": ["Some of these results are doubtful; see the notes after them."], "band_gap_eV": {"HSE06": 6.09, "DD-r²SCAN": 6.88, "HISS": 6.97, "r²SCAN": 4.94}, "level_above_valence_band_eV": {"HSE06": 1.94, "DD-r²SCAN": 2.25, "HISS": 2.42, "r²SCAN": 1.1}, "distance_between_the_minima_u½Å": {"HSE06": 3.13, "DD-r²SCAN": 3.19, "HISS": 3.12, "r²SCAN": 3.17}, "longest_move_of_an_atom_Å": {"HSE06": 0.28, "DD-r²SCAN": 0.28, "HISS": 0.28, "r²SCAN": 0.29}, "part_of_each_relaxation_energy_from_ions_beyond_the_cell_eV": 0.29, "states": [{"charge": 6, "net_spin_μB": 0, "structure_in_HSE06": "One O lies between the sites, with 1 C at 1.27 Å, 5 O at 2.18 to 2.78 Å and 2 Hf at 2.20 to 2.41 Å. One C lies between the sites, with 3 O at 1.27 to 1.28 Å and 3 Hf at 2.56 to 2.67 Å. A 4-fold site of O is empty, 1.53 Å from the O and 2.41 Å from the C. A 4-fold site of O is empty, 1.13 Å from the O and 1.79 Å from the C. The two empty sites are 2.54 Å apart. Those two atoms are 1.27 Å apart. Of the host's other atoms, these have drawn together: Hf–O from 3.25 to 2.34 Å and Hf–O from 3.25 to 2.44 Å.", "relaxation_energy_eV": {"HSE06": 2.18, "DD-r²SCAN": 2.26, "HISS": 2.39, "r²SCAN": 1.91}, "phonon_energy_meV": {"HSE06": 40, "DD-r²SCAN": 40, "HISS": 41, "r²SCAN": 38}, "Huang_Rhys_factor": {"HSE06": 51.0, "DD-r²SCAN": 53.0, "HISS": 54.0, "r²SCAN": 46.0}}, {"charge": 5, "net_spin_μB": 1, "structure_in_HSE06": "One O lies between the sites, with 1 C at 1.33 Å, 2 Hf at 2.16 to 2.31 Å and 4 O at 2.24 to 2.77 Å. One C lies between the sites, with 3 O at 1.33 to 1.35 Å and 3 Hf at 2.36 to 2.70 Å. A 4-fold site of O is empty, 1.30 Å from the O and 2.50 Å from the C. A 4-fold site of O is empty, 1.37 Å from the O and 1.58 Å from the C. The two empty sites are 2.54 Å apart. Those two atoms are 1.33 Å apart. Of the host's other atoms, these have drawn together: Hf–O from 3.25 to 2.41 Å and Hf–O from 3.25 to 2.47 Å.", "relaxation_energy_eV": {"HSE06": 2.04, "DD-r²SCAN": 2.12, "HISS": 2.2, "r²SCAN": 1.93}, "phonon_energy_meV": {"HSE06": 47, "DD-r²SCAN": 48, "HISS": 49, "r²SCAN": 46}, "Huang_Rhys_factor": {"HSE06": 40.0, "DD-r²SCAN": 42.0, "HISS": 42.0, "r²SCAN": 39.0}}], "electron_capture": {"reaction": "C_O(+6) + e⁻ → C_O(+5)", "centre": "attractive", "energy_released_eV": {"HSE06": 4.15, "DD-r²SCAN": 4.63, "HISS": 4.55, "r²SCAN": 3.84}, "barrier_on_the_curves_eV": {"HSE06": "not found, as the level stops moving", "DD-r²SCAN": "not found, as the level stops moving", "HISS": "not found, as the level stops moving", "r²SCAN": "not found, as the level stops moving"}, "Marcus's_barrier_eV": {"HSE06": 0.49, "DD-r²SCAN": 0.68, "HISS": 0.55, "r²SCAN": 0.48}, "emitted_light_eV": {"HSE06": 2.11, "DD-r²SCAN": 2.51, "HISS": 2.35, "r²SCAN": 1.91}, "its_width_at_0_K_eV": {"HSE06": 0.53, "DD-r²SCAN": 0.54, "HISS": 0.56, "r²SCAN": 0.5}, "absorbed_light_that_frees_the_carrier_eV": {"HISS": 6.94}, "no_cross_section": "The curves give none."}, "hole_capture": {"reaction": "C_O(+5) + h⁺ → C_O(+6)", "centre": "repulsive", "energy_released_eV": {"HSE06": 1.94, "DD-r²SCAN": 2.25, "HISS": 2.42, "r²SCAN": 1.1}, "barrier_rests_on_an_extended_curve_in": "r²SCAN", "barrier_on_the_curves_eV": {"HSE06": 0.01, "DD-r²SCAN": 0.0, "HISS": 0.0}, "Marcus's_barrier_eV": {"HSE06": 0.0, "DD-r²SCAN": 0.0, "HISS": 0.0, "r²SCAN": 0.09}, "absorbed_light_that_frees_the_carrier_eV": {"HSE06": 3.98, "DD-r²SCAN": 4.37, "HISS": 4.62, "r²SCAN": 3.03}, "doubts_on_the_cross_section": "A point charge overstates the repulsion of so heavy or weakly screened a carrier.", "direct_multiphonon_cross_section_at_300_K_cm²": {"HSE06": 1.7e-22, "DD-r²SCAN": 2.4e-22, "HISS": 2.2e-22, "r²SCAN": 2.8e-24}, "its_range_among_the_hybrids_in_decades": 0.1, "in_HSE06": {"coupling_eV_per_u½Å": 0.028, "coupling_taken_at": "C_O(+6)", "Sommerfeld_factor_at_300_K": 1e-08, "coefficient_at_300_K_cm³_per_s": 1.1e-15, "cross_section_cm²": {"150 K": "under 1e-24", "450 K": 2e-21}, "its_activation_energy_near_300_K_eV": 0.17}}, "agreement_between_methods": {"the_level_lies": {"in the gap's lower half": "HSE06, DD-r²SCAN, HISS and r²SCAN"}, "the_electron's_capture_is": {"inverted": "HSE06, DD-r²SCAN, HISS and r²SCAN"}, "the_hole's_capture_is": {"not inverted": "HSE06, DD-r²SCAN and r²SCAN", "inverted": "HISS"}, "range_of_λ_among_the_hybrids_as_percent_of_its_mean": 9}, "atoms_in_HSE06": {"orbital_that_takes_the_carrier": "By Löwdin's projections at x = 0.5 and one k-point, which can make like atoms differ, it has 35% on C1 (mostly p), 17% on Hf3 (mostly d), 12% on O1 (mostly p), 10% on O2 (mostly p) and 9% on O3 (mostly p), and 2% on the half of the atoms that is furthest from the defect.", "bonds_and_near_distances_that_change_most_Å_from_+6_to_+5": ["Hf3–C1 2.670 → 2.357", "Hf8–O9 2.466 → 2.322", "Hf7–O2 2.509 → 2.373", "Hf5–O10 2.973 → 3.083", "Hf6–C1 2.597 → 2.699", "O1–Hf4 2.407 → 2.310"], "columns": "atom | place at x = 0, in Å from the defect's middle | move to x = 1, in Å | moments at x = 0 and 1, in μB | Bader charges likewise", "nearest_atoms": ["O1 | -0.01 0.12 -0.03 | -0.05 0.01 0.25 | 0.00 0.13 | -1.33 -1.30", "C1 | -0.32 -1.08 -0.31 | -0.07 0.16 -0.22 | 0.00 0.36 | 2.36 1.66", "O2 | -1.51 -1.48 -0.53 | -0.11 0.01 0.05 | 0.00 0.12 | -1.32 -1.28", "O3 | 0.64 -1.91 -0.52 | -0.05 0.05 -0.06 | 0.00 0.11 | -1.32 -1.30", "Hf1 | 2.09 -0.47 0.31 | -0.08 -0.03 0.02 | 0.00 0.02 | 2.70 2.72", "O4 | 0.13 0.56 3.68 | 0.01 -0.01 0.01 | 0.00 0.00 | -1.41 -1.42", "Hf2 | 1.34 1.96 -2.35 | 0.01 0.00 -0.01 | 0.00 0.01 | 2.77 2.77", "O5 | 0.23 0.48 -3.41 | 0.01 0.01 -0.03 | 0.00 0.01 | -1.41 -1.41", "O6 | 0.62 2.68 -0.54 | 0.01 0.01 -0.01 | 0.00 0.00 | -1.38 -1.39", "O7 | -0.39 -2.13 1.82 | 0.00 -0.04 0.09 | 0.00 0.01 | -1.38 -1.38", "Hf3 | -1.49 -0.47 -2.63 | 0.04 -0.03 0.04 | 0.00 0.16 | 2.72 2.67", "Hf4 | -1.22 2.15 0.41 | 0.01 -0.03 -0.01 | 0.00 0.01 | 2.77 2.77", "O8 | -0.27 2.79 2.07 | -0.01 -0.01 0.00 | 0.00 0.00 | -1.38 -1.38", "Hf5 | -1.39 -0.65 2.86 | 0.00 0.02 -0.04 | 0.00 0.00 | 2.78 2.78", "O9 | -2.22 0.69 1.46 | -0.09 0.06 0.04 | 0.00 0.00 | -1.39 -1.39", "Hf6 | -1.03 -3.50 0.29 | 0.02 0.09 -0.01 | 0.00 0.01 | 2.75 2.77", "Hf7 | -3.66 -0.44 0.25 | 0.02 0.00 -0.03 | 0.00 0.00 | 2.79 2.79", "O10 | 0.68 -2.13 4.41 | 0.04 -0.04 0.05 | 0.00 0.00 | -1.38 -1.38", "Hf8 | -3.93 1.88 2.78 | 0.01 -0.02 -0.03 | 0.00 0.00 | 2.81 2.81"]}, "curves_in_HSE06": {"columns": "x | Q in u½Å | the cell's energy in eV above its own minimum, of C_O(+6) | of C_O(+5). Brackets mark a point that the curve leaves out, as one charge's electrons are changing their state there or before it, and a dash one that wasn't obtained.", "points": ["-1.22 | -3.84 | 2.572 | –", "-0.88 | -2.77 | 1.388 | –", "-0.57 | -1.80 | 0.594 | (2.830)", "-0.27 | -0.85 | 0.136 | 2.289", "0.00 | 0.00 | 0.000 | 1.745", "0.25 | 0.78 | 0.117 | 1.151", "0.50 | 1.57 | 0.473 | 0.578", "0.75 | 2.35 | 1.070 | 0.158", "1.00 | 3.13 | 1.885 | 0.000", "1.24 | 3.89 | 2.804 | 0.160", "1.46 | 4.59 | (3.676) | 0.602", "1.71 | 5.35 | (4.574) | 1.386", "1.98 | 6.19 | – | 2.540"]}, "host_crystal": {"primitive_cell_Å": ["0.0000 5.0301 0.0000", "0.0000 0.0000 5.0588", "5.2461 0.0000 0.0000"], "supercell_matrix": [[-2, 1, -1], [1, -2, -1], [-1, -2, 1]], "nearest_image_Å": 12.4, "means_over_directions_in_r²SCAN": {"optical_permittivity": 4.71, "static_permittivity": 21.6, "mean_longitudinal_optical_phonon_meV": 81}, "masses_of_one_band_and_valley_in_HSE06": {"electron": {"density_of_states": 1.9, "harmonic_mean": 1.8}, "hole": {"density_of_states": 3.5, "harmonic_mean": 1.9}}}, "notes_on_the_results": {"notes_with_values_in_HSE06_unless_they_name_another_method": ["This C_O(+6) lies 1.40 eV above the lowest that was found at that charge, and so is metastable. The level between the two charges' lowest states is at 3.34 eV from the valence band's edge.", "In C_O(+6), C has left its site.", "In C_O(+5), C has left its site.", "C_O(+5) is never the lowest charge (a negative U), by at least 0.86 eV: +6 and +4 are equal at 2.48 eV from the valence band's edge.", "In HSE06, DD-r²SCAN, HISS and r²SCAN the charge correction of C_O(+6) is large or fits poorly, so the level is less sure.", "In HSE06, DD-r²SCAN, HISS and r²SCAN the charge correction of C_O(+5) is large or fits poorly, so the level is less sure.", "In HSE06, DD-r²SCAN, HISS and r²SCAN the level stops moving along the line before it reaches the conduction band. An excited state, which an extended curve may follow, or other motions could still take it there, so this doesn't show that electrons are captured slowly.", "In r²SCAN the curves leave out one or more points at or between the minima, from where the energy or slope breaks from their trend, so barriers beyond that are less sure.", "At charges of +5 and above the search for structures is much less sure in this polar host."]}, "run_times": ["HSE06 relaxation and search for lower electronic states in our DFT code, 4 runs (144 atoms): 32 to 55 s each on one H100.", "HSE06 in our DFT code: both charges' relaxations, the points of both curves, and the searches for lower electronic states (144 atoms): 216 s on one H100.", "HSE06 relaxation of the perfect supercell, and band edges in the primitive cell, in our DFT code (144 atoms): 20 s on one H200.", "HSE06 electron–phonon couplings with the band edges in our DFT code (144 atoms): 185 s on one H100.", "DD-r²SCAN in our DFT code: both charges' relaxations, the points of both curves, and the searches for lower electronic states (144 atoms): 246 s on one H100.", "DD-r²SCAN relaxation of the perfect supercell, and band edges in the primitive cell, in our DFT code (144 atoms): 23 s on one H200.", "HISS in our DFT code: both charges' relaxations, the points of both curves, and the searches for lower electronic states (144 atoms): 325 s on one H100.", "HISS relaxation of the perfect supercell, and band edges in the primitive cell, in our DFT code (144 atoms): 46 s on one H200.", "r²SCAN in our DFT code: both charges' relaxations, the points of both curves, and the searches for lower electronic states (144 atoms): 1,473 s on 32 vCPUs (AMD EPYC 9755).", "r²SCAN relaxation of the perfect supercell, and band edges in the primitive cell, in our DFT code (144 atoms): 34 s on 32 vCPUs (AMD EPYC)."]}